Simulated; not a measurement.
{"formula": "CoCO3", "space_group": "R-3c", "property": "phonon spectrum", "method": {"name": "harmonic phonons by finite displacements in r²SCAN+U", "program": "The DFT code for the forces and phonopy 4.13 for the interpolation, with our own scripts for the force constants and sums", "known_error": "In our tests of r²SCAN on magnetic insulators, mostly with a U, the highest optical frequency at Γ, without any longitudinal shift, was typically 1% from the measured one and at worst 35% (17 crystals), and the entropy, which lacks the spins' part, up to 22% too low (4)."}, "notes": ["The force constants are from frozen waves at 8 distinct wavevectors, on a superlattice that is at least 14 Å across.", "The LO–TO splitting is from Born charges and ε∞ found by perturbation theory with PBEsol+U, on the crystal as relaxed in PBEsol+U, with a U of 3.32 eV on Co, so the longitudinal modes and the highest frequency are less sure than the rest.", "The optical frequencies at Γ are without the shift of the longitudinal modes.", "The sums over the modes are given whether or not the crystal survives to each temperature, and leave out anharmonicity, thermal expansion and the spins' part.", "An instability between the calculated wavevectors could be missed, as could a weak one to a uniform strain.", "The Debye temperature is that of a Debye spectrum with the same mean frequency, and can lie far from the usual one, which rests on the sound waves.", "The dispersion's lines are in the reciprocal axes of the conventional cell, and run from Γ up to the wave that doubles the primitive cell. A point with * is interpolated, which is least sure for the lowest branches, and can make a real mode imaginary. At ζ = 0 the longitudinal modes have their shift for that direction.", "Wavevectors q are in the reciprocal axes of the conventional cell.", "The remaining notes are on the crystal's structure and ground state.", "In our tests on oxides, the gap in r²SCAN with a U missed measured ones by 0.5 eV on average, and was about as often too wide as too narrow.", "r²SCAN+U can choose the wrong magnetic order, or give one to a crystal that really has none."], "structure": {"cell": {"a": 4.673, "c": 14.862}, "sites": [["Co", "6b", 0, 0, 0], ["C", "6a", 0, 0, 0.25], ["O", "18e", 0.275, 0, 0.25]], "relaxed_in": "r²SCAN+U (U = 2.3 eV on Co)", "starting_structure": "a measured one from the Crystallography Open Database"}, "values": {"has_imaginary_modes": false, "highest_frequency_cm-1": 1552, "optical_frequencies_at_gamma_cm-1": [177, 205, 205, 216, 216, 226, 226, 234, 306, 318, 318, 327, 327, 372, 410, 726, 726, 743, 743, 852, 857, 1094, 1098, 1406, 1406, 1411, 1411], "highest_longitudinal_frequency_at_gamma_cm-1": 1552, "frequencies_at_zone_boundary_cm-1": {"q = (0, 0, 3/2)": [118, 118, 118, 118, 178, 178, 246, 246, 246, 246, 275, 275, 318, 318, 318, 318, 409, 409, 735, 735, 735, 735, 865, 865, 1096, 1096, 1409, 1409, 1409, 1409], "q = (0, 1/2, 1)": [132, 135, 166, 169, 177, 199, 223, 226, 246, 249, 277, 287, 307, 340, 347, 348, 350, 376, 713, 729, 737, 737, 853, 858, 1091, 1095, 1409, 1436, 1466, 1523], "q = (1/2, 0, 1/2)": [137, 137, 157, 157, 194, 194, 216, 216, 254, 254, 272, 272, 321, 321, 337, 337, 374, 374, 722, 722, 737, 737, 856, 856, 1093, 1093, 1426, 1426, 1505, 1505]}, "dispersion_cm-1": {"(ζ, 0, 0)": {"ζ = 0": [0, 0, 0, 177, 205, 207, 216, 216, 226, 234, 235, 306, 318, 318, 327, 372, 390, 411, 726, 726, 743, 745, 852, 857, 1094, 1098, 1406, 1411, 1411, 1552], "ζ = 3/4": [100, 101, 144, 187, 190, 203, 216, 222, 240, 251, 269, 283, 313, 318, 337, 356, 371, 387, 723, 733, 736, 737, 858, 858, 1094, 1095, 1405, 1431, 1462, 1469], "ζ = 3/2": [132, 135, 166, 169, 177, 199, 223, 226, 246, 249, 277, 287, 307, 340, 347, 348, 350, 376, 713, 729, 737, 737, 853, 858, 1091, 1095, 1409, 1436, 1466, 1523]}, "(ζ, ζ, 0)": {"ζ = 0": [0, 0, 0, 177, 205, 207, 216, 216, 226, 234, 235, 306, 318, 318, 327, 372, 390, 411, 726, 726, 743, 745, 852, 857, 1094, 1098, 1406, 1411, 1411, 1552], "ζ = 1/3*": [140, 144, 160, 163, 183, 202, 223, 226, 247, 267, 278, 279, 310, 319, 334, 354, 358, 368, 725, 725, 731, 732, 855, 855, 1091, 1093, 1428, 1435, 1497, 1507], "ζ = 1/2": [132, 135, 166, 169, 177, 199, 223, 226, 246, 249, 277, 287, 307, 340, 347, 348, 350, 376, 713, 729, 737, 737, 853, 858, 1091, 1095, 1409, 1436, 1466, 1523]}, "(0, 0, ζ)": {"ζ = 0": [0, 0, 0, 205, 205, 216, 216, 226, 226, 234, 248, 306, 318, 318, 327, 327, 410, 410, 726, 726, 743, 743, 857, 869, 1094, 1098, 1406, 1406, 1411, 1411], "ζ = 3/4*": [59, 59, 101, 171, 171, 221, 226, 226, 247, 247, 257, 296, 313, 313, 327, 327, 410, 411, 729, 729, 740, 740, 859, 869, 1093, 1097, 1407, 1407, 1410, 1410], "ζ = 3/2": [118, 118, 118, 118, 178, 178, 246, 246, 246, 246, 275, 275, 318, 318, 318, 318, 409, 409, 735, 735, 735, 735, 865, 865, 1096, 1096, 1409, 1409, 1409, 1409]}}, "density_of_states": {"bin_width_cm-1": 100, "percent_of_modes": [2, 17, 21, 19, 1, 0, 0, 13, 7, 0, 7, 0, 0, 0, 11, 2]}, "mean_frequency_cm-1": 571, "mean_frequency_by_element_cm-1": {"Co": 203, "C": 1018, "O": 545}, "debye_temperature_of_the_mean_frequency_K": 1096, "widest_gap_cm-1": 303, "branch_groups": [{"branches": 18, "range_cm-1": [0, 411], "kinetic_energy_percent": {"O": 60, "Co": 33}}, {"branches": 4, "range_cm-1": [713, 745], "kinetic_energy_percent": {"O": 93}}, {"branches": 2, "range_cm-1": [852, 869], "kinetic_energy_percent": {"C": 76, "O": 24}}, {"branches": 2, "range_cm-1": [1091, 1098], "kinetic_energy_percent": {"O": 100}}, {"branches": 4, "range_cm-1": [1401, 1552], "kinetic_energy_percent": {"C": 74, "O": 26}}], "zero_point_energy_meV_per_atom": 106.3, "vibrational_free_energy_meV_per_atom": {"50 K": 106, "100 K": 105, "200 K": 99, "298 K": 87, "600 K": 19, "1000 K": -119}, "vibrational_entropy_J_per_K_mol_atoms": {"50 K": 0.5, "100 K": 3.0, "200 K": 9.3, "298 K": 14.7, "600 K": 27.4, "1000 K": 38.5}, "isochoric_heat_capacity_J_per_K_mol_atoms": {"50 K": 1.5, "100 K": 6.1, "200 K": 12.0, "298 K": 15.3, "600 K": 20.5, "1000 K": 23.0}, "isochoric_specific_heat_at_298_K_J_per_g_K": 0.643, "mean_on_site_force_constant_N_per_m": {"Co": 169, "C": 894, "O": 410}, "rms_displacement_along_one_axis_at_298_K_Å": {"Co": 0.071, "C": 0.069, "O": 0.08}, "rms_displacement_along_one_axis_at_0_K_Å": {"Co": 0.04, "C": 0.048, "O": 0.055}, "rms_displacement_by_axis_at_298_K_Å": {"Co": {"c": 0.08, "perpendicular to c": 0.067}, "C": {"c": 0.074, "perpendicular to c": 0.066}, "O": {"c": 0.094, "perpendicular to c": 0.073}}}, "measured": ["Measured: heat capacity 16 J/(K·mol of atoms) (298 K).", "Measured: heat capacity 80.1 J/(mol K) (298 K).", "Measured: standard entropy 89 J/(mol K) (hexagonal).", "Measured: standard entropy 21.2 cal/(mol K) (MgCO3 type, 298 K)."], "ground_state": {"method": "r²SCAN+U", "program": "dft", "energy_above_hull_meV_per_atom": 0, "magnetic_order": "antiferromagnetic"}, "notes_on_the_results": {"notes": ["The zone's boundary is listed only where a wave doubles the cell. The softest mode there has 50% of its kinetic energy on Co and 40% on O, and moves the atoms mostly perpendicular to c.", "The forces are those of its calculated antiferromagnetic order at 0 K."]}, "run_times": {"this_property": ["r²SCAN+U single point (10 atoms, 256 k-points, spin-polarised): 15 s on 4 vCPUs (Intel Xeon).", "r²SCAN+U single point, 62 runs (spin-polarised): from 14 s (10 atoms, 256 k-points) to 1.9 min (40 atoms, 64 k-points) on 16 vCPUs, summing to 57 min.", "PBEsol+U single point, 5 runs (10 atoms, spin-polarised): from 6 s (100 k-points) to 15 s (448 k-points) on 4 vCPUs (AMD EPYC), summing to 41 s.", "PBEsol+U search for the lowest filling of the orbitals, 2 runs (10 atoms, 25 k-points, spin-polarised, light settings): 3 to 7 s each on 4 vCPUs (AMD EPYC).", "PBEsol+U relaxation (10 atoms, 100 k-points, spin-polarised, 6 steps): 8 s on 4 vCPUs (AMD EPYC).", "PBEsol+U single point with band energies (10 atoms, 448 k-points, bands at 139 k-points, spin-polarised): 13 s on 16 vCPUs (AMD EPYC).", "PBEsol+U single point with band energies (10 atoms, 448 k-points, bands at 51 k-points, spin-polarised): 14 s on 4 vCPUs (AMD EPYC).", "PBEsol+U DFPT permittivity and Born charges with their ground state (10 atoms, 196 k-points, 256-point k-mesh for the field's response in a reduced basis, 840-point k-mesh for the sum of the electric susceptibility, spin-polarised): 1.9 min on 16 vCPUs (AMD EPYC).", "phonopy, phonon spectrum and thermal properties from given force constants (10 atoms): 4 s on 4 vCPUs (Intel Xeon).", "phonopy, phonon density of states from given force constants (10 atoms): 3 s on 4 vCPUs (Intel Xeon).", "phonopy, phonon dispersion from given force constants (10 atoms): 2 s on 4 vCPUs (Intel Xeon).", "Together these used 16 vCPU-hours."]}}